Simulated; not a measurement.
{"formula": "SrCu2Si", "space_group": "Cmcm", "property": "Bader charges", "method": {"name": "r²SCAN, with Bader's analysis of the density", "program": "our DFT code", "known_error": "In our tests on over 100 crystals, our DFT code's and VASP's mean charges of an element differed by 0.01 e in the median, and by about 0.3 e at most, in perchlorates, where our DFT code's match a calculation with all the electrons."}, "notes": ["Sites are numbered by element in the order of the structure's list, and are given only where an element's atoms differ by 0.05 e or more.", "A Bader charge is not an oxidation state: in a salt it's usually smaller, and in an alloy it also counts how the atoms share the space.", "Our own script averages the atoms' charges, and gives any maximum of the density on a bond between two like atoms of a non-metal or metalloid to those atoms.", "Electrons between the atoms, as in an electride, count as an atom's unless the density has a maximum there."], "values": {"mean_charges_e": {"Sr": 1.36, "Cu": -0.46, "Si": -0.43}, "charges_of_unlike_sites_e": {"Cu1": -0.64, "Cu2": -0.29}, "mean_basin_volumes_Å3": {"Sr": 18.4, "Cu": 18.9, "Si": 19.9}}, "structure": {"cell": {"a": 4.209, "b": 17.297, "c": 4.183}, "sites": [["Sr", "4c", 0, 0.1061, 0.25], ["Cu", "4c", 0, 0.459, 0.25], ["Cu", "4c", 0, 0.7508, 0.25], ["Si", "4c", 0, 0.3192, 0.25]], "relaxed_in": "r²SCAN", "starting_structure": "a calculated one, made by putting other elements into a structure from the Materials Project or the Crystallography Open Database and relaxing it with the learned potential PET-OMat"}, "ground_state": {"method": "r²SCAN", "program": "our DFT code", "energy_above_hull_meV_per_atom": 81, "magnetic_order": "none"}, "notes_on_the_results": {"notes": ["The remaining notes are on the crystal's structure and ground state.", "Another structure of this formula, one from Alexandria in space group P6_3/mmc, lies 77 meV per atom below the crystal."]}, "run_times": {"this_property": ["Our DFT code, r²SCAN single point with Bader charges (8 atoms, 576 k-points): 28 s on 4 vCPUs (Intel Xeon)."]}}